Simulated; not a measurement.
{"formula": "Zr3Fe2Cu", "space_group": "P4/mmm", "property": "magnetic moments under pressure", "method": {"name": "r²SCAN, from cells of slightly less and more volume with the shape and atoms relaxed, at 0 K", "program": "dft", "known_error": "In our tests of r²SCAN on three strongly magnetic metals, the net moment's fall with pressure was within 12% of the measured one in two of them, but three times too small in YFe₂, and in 29 crystals whose d ln m/d ln V was 1 or more, another meta-GGA found no magnetic order in half, and typically differed by a factor of two in the rest."}, "notes": ["The remaining notes are on the crystal's structure and ground state.", "r²SCAN puts the magnetic metals Cr, Fe and Co too low in energy beside many of their compounds, so one that has been made can seem unstable, most of all where that element is among its competing phases.", "r²SCAN can give a metal moments that are too large, or that the real one lacks, and can choose the wrong order."], "structure": {"cell": {"a": 3.223, "c": 9.715}, "sites": [["Zr", "1a", 0, 0, 0], ["Zr", "2g", 0, 0, 0.3249], ["Fe", "2h", 0.5, 0.5, 0.169], ["Cu", "1d", 0.5, 0.5, 0.5]], "relaxed_in": "r²SCAN", "starting_structure": "a calculated one from the Alexandria database"}, "values": {"log_moment_slope_with_log_volume": 3.18, "hydrostatic_bulk_modulus_GPa": 110}, "ground_state": {"method": "r²SCAN", "program": "dft", "energy_above_hull_meV_per_atom": 92, "magnetic_order": "antiferromagnetic"}, "notes_on_the_results": {"notes": ["With 2% less and more volume (steps of 0.02 in ln V), and the shape and atoms relaxed, in the same magnetic order, the pressure changes by +2.35 and −2.07 GPa, which is a bulk modulus of 110 GPa. Each 1% of volume changes a by 0.33% and c by 0.34%.", "The integral of the spin density's size, which is 0.98 μB per atom, changes by −6.00% when squeezed and by +6.71% when stretched, so d ln m/d ln V is 3.18."]}, "run_times": {"this_property": ["r²SCAN relaxation in a fixed cell, 5 runs (12 atoms, 484 k-points, spin-polarised): from 12 s (1 step) to 47 s (2 steps) on 16 vCPUs, summing to 2.2 min."]}}